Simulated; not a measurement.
{"formula": "NaIn5Se8", "space_group": "P-42m", "property": "electric field gradients and quadrupole couplings", "method": {"name": "r²SCAN+rVV10", "program": "dft", "known_error": "In our tests on 74 crystals, 83 quadrupole couplings of various elements lay typically 10% from the measured ones, and within 25% four times in five, though small ones can be far off."}, "notes": ["The gradients are for atoms at rest. Vzz is the tensor's principal value of largest size. A coupling is the size of eQVzz/h, for the isotope's tabulated quadrupole moment Q (Stone, IAEA, INDC(NDS)-0833, 2021). A site's number counts its element's sites in the structure's order.", "Spin–orbit coupling is left out, which can move the gradients at and beside In. In our tests it moved some heavy elements' by next to nothing, and Bi's in Bi₂Se₃ by over half."], "caution": "Some of these results are doubtful; see the notes after them.", "values": {"sites": {"Na": {"Vzz_1e21_V_per_m2": -0.65, "asymmetry": 0.0, "isotope": "23Na", "quadrupole_coupling_size_MHz": 1.64, "highest_NQR_line_MHz": 0.818}, "In1": {"Vzz_1e21_V_per_m2": 1.78, "asymmetry": 0.0, "Vzz_axis": "along c", "isotope": "115In", "quadrupole_coupling_size_MHz": 33.2, "highest_NQR_line_MHz": 5.53}, "In2": {"Vzz_1e21_V_per_m2": -7.42, "asymmetry": 0.85, "Vzz_axis": "at right angles to c", "isotope": "115In", "quadrupole_coupling_size_MHz": 139, "highest_NQR_line_MHz": 21.7}, "Se1": {"Vzz_1e21_V_per_m2": -14.4, "asymmetry": 0.4}, "Se2": {"Vzz_1e21_V_per_m2": -31.2, "asymmetry": 0.4}}}, "structure": {"cell": {"a": 5.786, "c": 12.484}, "sites": [["Na", "1a", 0, 0, 0], ["In", "1b", 0.5, 0.5, 0.5], ["In", "4m", 0, 0.5, 0.259], ["Se", "4n", 0.2252, 0.2252, 0.3941], ["Se", "4n", 0.2728, 0.2728, 0.862]], "relaxed_in": "r²SCAN+rVV10", "starting_structure": "a calculated one, made by putting other elements into a structure from the Materials Project or the Crystallography Open Database and relaxing it with the learned potential PET-OMat"}, "ground_state": {"method": "r²SCAN+rVV10", "program": "dft", "energy_above_hull_meV_per_atom": 26, "magnetic_order": "none"}, "notes_on_the_results": {"notes": ["By Löwdin's projections, In1's p orbital along the axis of Vzz holds 0.51 electrons, and the two across it 0.52 each on average; In2's p orbital along the axis of Vzz holds 0.55 electrons, and the two across it 0.51 each on average. These counts move charge from anions to cations, so they compare only between sites with like neighbours, and to about 0.03 electron. In our tests an imbalance of under 0.2 electron followed the gradient poorly.", "Where the asymmetry is near 1, Vzz's sign and axis say little.", "The remaining notes are on the crystal's structure and ground state.", "At its size, the gap in r²SCAN+rVV10 is typically 20 to 40% too narrow, by our tests, and can be under half the real one."]}, "run_times": {"this_property": ["r²SCAN+rVV10 single point with electric field gradients (14 atoms, 100 k-points): 49 s on 4 vCPUs (Intel Xeon).", "r²SCAN+rVV10 single point (14 atoms, 100 k-points): 72 s on 4 vCPUs (Intel Xeon).", "Together these used 8.1 vCPU-minutes."]}}